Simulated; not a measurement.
{"formula": "Sc5ZrCo4", "space_group": "P4/mmm", "property": "plasma frequency and Fermi velocity", "method": {"name": "r²SCAN", "program": "The DFT code and BoltzTraP2 26.3.1", "known_error": "In our tests on 28 metals, its plasma frequencies missed the measured ones by 13% in the median and were mostly too high, most of all in the magnets Fe and FeSn, at 1.7 and 2.6 times the measured."}, "notes": ["BoltzTraP2 interpolated the bands from 3072 irreducible k-points. The sums over the Fermi surface are at 300 K, without spin–orbit coupling. The plasma frequency is Drude's, unscreened. All electrons are taken to have one mean free path λ, which isn't calculated. Correlations that make electrons heavier are left out.", "These are the figures of the magnetic order that is given, and can change much with that order.", "The remaining notes are on the crystal's structure and ground state.", "r²SCAN puts the magnetic metals Cr, Fe and Co too low in energy beside many of their compounds, so one that has been made can seem unstable, most of all where that element is among its competing phases.", "r²SCAN can give a metal moments that are too large, or that the real one lacks, and can choose the wrong order."], "structure": {"cell": {"a": 3.156, "c": 17.268}, "sites": [["Sc", "1a", 0, 0, 0], ["Sc", "2g", 0, 0, 0.1814], ["Sc", "2g", 0, 0, 0.3615], ["Zr", "1d", 0.5, 0.5, 0.5], ["Co", "2h", 0.5, 0.5, 0.0917], ["Co", "2h", 0.5, 0.5, 0.2752]], "relaxed_in": "r²SCAN", "starting_structure": "a calculated one from the Alexandria database"}, "values": {"plasma_frequency_eV": 2.71, "rms_fermi_velocity_1e5_m_per_s": 3.16, "resistivity_times_mean_free_path_1e-16_ohm_m2": 24.4, "lowest_plasma_frequency_eV": 0.79, "highest_plasma_frequency_eV": 3.27, "resistivity_times_mean_free_path_along_best_axis_1e-16_ohm_m2": 16.9, "resistivity_times_mean_free_path_along_worst_axis_1e-16_ohm_m2": 207}, "ground_state": {"method": "r²SCAN", "program": "dft", "energy_above_hull_meV_per_atom": 35, "magnetic_order": "antiferromagnetic"}, "notes_on_the_results": {"notes": ["The plasma frequency is 3.27 eV in the ab plane and 0.79 along c, with a root mean square of 2.71. On their own k-mesh, these sums have 0.48 states per eV and atom at the Fermi level.", "The resistivity times λ is 16.9 × 10⁻¹⁶ Ω m² in the ab plane and 207 along c, with a harmonic mean of 24.4."]}, "run_times": {"this_property": ["r²SCAN single point with band energies, 23 runs (20 atoms, 242 k-points, spin-polarised): from 60 s (bands at 42 k-points) to 2.6 min (bands at 341 k-points) on 16 vCPUs (AMD EPYC), summing to 47 min.", "BoltzTraP2, band interpolation and Boltzmann transport, 6 runs (20 atoms, 28 bands): from 6 s (42 irreducible k-points) to 89 s (3,072 irreducible k-points) on 4 vCPUs (AMD EPYC), summing to 2.4 min.", "Together these used 13 vCPU-hours."]}}